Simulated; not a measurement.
{"title": "CH₃* + H* → CH₄(g), at two top atoms that face each other across a trough (Al–CH₃ and As–H) on AlAs(110)", "sort": "recombinative desorption", "process": "epitaxy on AlAs from the vapour, or its doping, pretreatment or contamination", "equation": "CH₃* + H* → CH₄(g)", "surface": "AlAs(110): unreconstructed, and the face of cleavage rather than the usual one of growth. It is clean but for the reacting site. The site is two top atoms that face each other across a trough (Al and As), of which the first bears CH₃ and the second H. In the equation, * marks a group on the surface.", "series": [{"series": "recombinative desorption, as the crystal changes (reaction: CH₃* + H* → CH₄(g); face: (110); cover of the other sites: none; site: two top atoms that face each other across a trough)", "what_changes": "the crystal", "here": "AlAs, at two top atoms that face each other across a trough (Al–CH₃ and As–H)"}, {"series": "recombinative desorption, as the reaction changes (crystal: AlAs; face: (110); cover of the other sites: none; site: two top atoms that face each other across a trough)", "what_changes": "the reaction", "here": "CH₃* + H* → CH₄(g), at two top atoms that face each other across a trough (Al–CH₃ and As–H)"}, {"series": "recombinative desorption, as the site changes (reaction: CH₃* + H* → CH₄(g); crystal: AlAs; face: (110); cover of the other sites: none)", "what_changes": "the site", "here": "at two top atoms that face each other across a trough (Al–CH₃ and As–H)"}], "method": {"slab": "The slab has 5 atomic layers, and was built at the bulk's r²SCAN+rVV10 lattice constants. Its lowest layer is held, as is the underside's ending of H. The top's reconstruction and cover were chosen, and weren't tested against others. For this record DFT relaxed all but the 24 held atoms of the slab's 77 (Al₃₀As₃₀CH₁₆), in a periodic cell of 12.02 by 11.33 Å at 90° (1.36 nm²) that is 25 Å high. Any DFT that went into making the slab beforehand, as for its lattice constants, was done in our DFT code, another plane-wave PAW code.", "dft": "Plane-wave PAW DFT in VASP 6.6.1, with a cutoff of 500 eV, a 2×2 mesh of k-points shifted from Γ by 0.5 and 0.5 of a step, Gaussian smearing of 0.02 eV and a dipole correction. Each gas is one molecule in a box, at the same cutoff. The PAW datasets are VASP's Al, As_d, C_GW_new and H_GW, whose projectors are applied in real space on slabs. Structures were converged on r²SCAN+rVV10's own forces, to 0.03 eV/Å unless a doubt says otherwise, by our optimiser, in which a learned potential only chooses the next point. Each energy is then a single point from a fresh start, with its total moment held at a whole number. Where a closed shell on a slab had orbitals that polarise easily, or a narrow gap, a start with opposed moments was tried too, and a triplet if that won, if the gap was narrow or, in r²SCAN+rVV10, if one atom had filled and empty levels close together. A molecule with a small gap was tried at other total moments. Other methods began from r²SCAN+rVV10's moments, and on a slab kept an open shell's total. The lowest state is given, and that search can miss a lower one. The values in HSE06-D3(BJ), rev-vdW-DF2 and RPBE are such single points on r²SCAN+rVV10's structures, and not those methods' own minima or saddles. RPBE has no dispersion term, so can put a state that dispersion binds, as it does a large adsorbed molecule, far too high. Short launches in RPBE start each run, seed its spins, and print the charges of r²SCAN+rVV10's orbitals, which they then hold still. Their energies and forces, of which VASP can warn, aren't used.", "search": "Paths were searched with the potential PET-MAD (PET-MAD-S 1.6, learned from r²SCAN without spin), with D3(BJ) added. From 1 choice of reacting atoms it relaxed 95 poses with the bonds half made, tried to climb from 1 of them to saddles, and drove the bonds from 10 other starts, and found 10 paths, repeats included. One of the lowest paths was then tried in DFT. Each saddle has a negative curvature in DFT, and was followed down on both sides. A lower path, or another reaction altogether, may exist.", "zero_point_terms": "They are harmonic, from the vibrations of 13 atoms at and around the reacting bonds, with all the others held. Each is for r²SCAN+rVV10's own states, and needn't suit a method whose value is between others. DFT's are from central differences of 0.03 Å, which soften the turning of an X–H, so that a free H₂'s or HF's reads up to about 200i cm⁻¹. "}, "known_errors": ["This sort of step missed our check against measurements. Against 6 measured barriers to the desorption of H₂ from Si, Ge and diamond, and of HCl and HBr from Ge, with zero-point terms added and the lowest of our mechanisms for each, r²SCAN+rVV10 was off by 0.33 eV on average (15% of their mean size), and too high in 4. On the same structures the error was 0.34 eV (15%) in HSE06-D3(BJ), 0.43 eV (19%) in rev-vdW-DF2, 0.49 eV (21%) in RPBE. Of 8 differences over 0.3 eV between those cases, r²SCAN+rVV10 had the right sign in 8, and was off by 0.63 eV (39%) on average. Most of the references rest on desorption peaks with an assumed prefactor, and are uncertain by about 15%. The largest misses, on diamond, are each for one mechanism. These checks, and any counts of repeated searches, are from calculations in our DFT code, another code. On our DFT code's structures for 81 cases, VASP's barriers and energies differed from that code's by a mean 0.016 eV in r²SCAN+rVV10 (1.4% of their mean size), by 0.009 eV or less in HSE06-D3(BJ) and RPBE (under 1%), and by 0.031 eV in rev-vdW-DF2 (3%). In the 38 quickest of 64 cases that were repeated whole, r²SCAN+rVV10's values differed by a median 0.013 eV (1%). But three of those searches ended with another path or site, and had values up to fourfold, or 1.5 eV, apart.", "In 94 random steps of this kind, a second search with two to four times the tries found a path more than 0.1 eV lower, or one with no barrier, in 6, where barriers averaged 1.0 eV. Six slower ones hadn't ended, and neither search can find a mechanism that wasn't among its routes.", "In our DFT code, a finer k-mesh moved barriers and reaction energies by under 0.01 eV on average (under 1%), and by 0.17 eV at most.", "Energies are electronic ones, extrapolated to no smearing, with no zero-point, thermal or entropy terms and no spin–orbit coupling. They hold for this slab and coverage, and the slab's size wasn't varied for this case."], "reacting_bonds": {"site_and_mechanism": "the two groups join and leave", "bonds_to_form": ["C74–H73"], "bonds_to_break": ["Al8–C74", "As10–H73"]}, "outcome": "One saddle was found on the path.", "values": [{"quantity": "barrier", "definition": "The energy of the saddle less that of the surface before the step.", "eV": {"r²SCAN+rVV10": 1.02, "HSE06-D3(BJ)": 1.1, "rev-vdW-DF2": 1.01, "RPBE": 1.12}, "agreement": "The slab's 3 methods with dispersion span 0.09 eV, or 9% of r²SCAN+rVV10's value.", "zero_point_term_to_add_eV": {"r²SCAN+rVV10": -0.05}}, {"quantity": "reverse barrier", "definition": "The energy of the saddle less that of the path's end.", "eV": {"r²SCAN+rVV10": 1.6, "HSE06-D3(BJ)": 1.68, "rev-vdW-DF2": 1.6, "RPBE": 1.83}, "agreement": "The slab's 3 methods with dispersion span 0.08 eV, or 5% of r²SCAN+rVV10's value.", "zero_point_term_to_add_eV": {"r²SCAN+rVV10": -0.11}}, {"quantity": "reaction energy", "definition": "The energy of the products apart less that of the surface before the step. It's negative where the step releases energy. The surface after is the lowest of 2 relaxed forms.", "eV": {"r²SCAN+rVV10": -0.38, "HSE06-D3(BJ)": -0.34, "rev-vdW-DF2": -0.42, "RPBE": -0.85}, "agreement": "The slab's 3 methods with dispersion agree on the sign, and span 0.08 eV, or 21% of r²SCAN+rVV10's value. RPBE, without dispersion, has the same sign as r²SCAN+rVV10.", "zero_point_term_to_add_eV": {"r²SCAN+rVV10": 0.06}}, {"quantity": "reaction energy before anything leaves", "definition": "The energy of the path's end less that of the surface before the step.", "eV": {"r²SCAN+rVV10": -0.58, "HSE06-D3(BJ)": -0.58, "rev-vdW-DF2": -0.59, "RPBE": -0.71}, "agreement": "The slab's 3 methods with dispersion agree on the sign, and span 0.01 eV, or 2% of r²SCAN+rVV10's value. RPBE, without dispersion, has the same sign as r²SCAN+rVV10.", "zero_point_term_to_add_eV": {"r²SCAN+rVV10": 0.06}}, {"quantity": "desorption energy of what leaves", "definition": "The energy of the products apart less that of the path's end. It includes the surface's relaxation afterwards, and no barrier to it was searched for.", "eV": {"r²SCAN+rVV10": 0.2, "HSE06-D3(BJ)": 0.25, "rev-vdW-DF2": 0.17, "RPBE": -0.14}, "agreement": "The slab's 3 methods with dispersion agree on the sign, and span 0.08 eV, or 40% of r²SCAN+rVV10's value. RPBE, without dispersion, has the opposite sign to r²SCAN+rVV10.", "zero_point_term_to_add_eV": {"r²SCAN+rVV10": 0.0}}], "rate_constants": {"about": "log₁₀ of rates in s⁻¹ over one saddle at one site, by harmonic transition-state theory. Each takes its method's energies, and r²SCAN+rVV10's quantum vibrations of the atoms that the zero-point terms cover, with those under 50 cm⁻¹ raised to that. The spread is that of the methods with dispersion. It isn't the whole error, since tunnelling, other paths, anharmonic motion and the other atoms' entropy are left out. None is given where a barrier is too low for the theory, or from a molecule that the method binds by under 3kT. They haven't been checked against measurements, and aren't rates of growth or etching.", "tables": [{"of": "From the surface before the step over the saddle.", "rates": [{"celsius": 400, "log10_per_second": {"r²SCAN+rVV10": 4.5, "HSE06-D3(BJ)": 4.0, "rev-vdW-DF2": 4.6, "RPBE": 3.8}, "spread_in_decades": 0.6}, {"celsius": 550, "log10_per_second": {"r²SCAN+rVV10": 5.9, "HSE06-D3(BJ)": 5.4, "rev-vdW-DF2": 5.9, "RPBE": 5.2}, "spread_in_decades": 0.5}, {"celsius": 700, "log10_per_second": {"r²SCAN+rVV10": 6.8, "HSE06-D3(BJ)": 6.4, "rev-vdW-DF2": 6.8, "RPBE": 6.3}, "spread_in_decades": 0.4}]}, {"of": "Backwards from the path's end over the saddle. The molecule can desorb instead, so this doesn't rank gases by how readily they react.", "rates": [{"celsius": 400, "log10_per_second": {"r²SCAN+rVV10": -1.6, "HSE06-D3(BJ)": -2.2, "rev-vdW-DF2": null, "RPBE": null}}, {"celsius": 550, "log10_per_second": {"r²SCAN+rVV10": null, "HSE06-D3(BJ)": -0.1, "rev-vdW-DF2": null, "RPBE": null}}]}]}, "notes": ["HSE06-D3(BJ)'s exact exchange is on VASP's coarser grid (PRECFOCK = Fast). "], "states": {"about": "All of these are r²SCAN+rVV10's, unless a key names another method. An atom's number is its place in the cell, and a bonded neighbour is any atom within about 1.3 times the sum of the covalent radii, which at a saddle can be a mere contact. Energies count from the surface before the step, with any arriving gas far away. An imaginary wavenumber is from DFT's curvature along a direction that the optimiser's model gave, so its size is roughly a lower limit. Stiff vibrations are the harmonic ones above 1300 cm⁻¹, of the atoms around the reacting bonds alone. A slab's gap and edges are those of the whole thin slab at its k-points, surface states and underside included, so they aren't the material's own. Those points omit Γ, so they can overstate even the slab's gap, and serve only to compare states. Where a molecule has no bound empty level, its LUMO is a state of its box. The dipole is the whole cell's, and is positive where its positive end is on top. Bader's charges are from VASP's smooth valence density, in basins that critic2 found, and in tests lay up to 0.23 e from those of our DFT code (about 6% of Si's, and 10% of H's). ", "in_order": [{"state": "the surface before the step", "is": "a minimum", "energy_eV": 0.0, "lengths_Å": {"C74–H73": 3.2, "Al8–C74": 1.96, "As10–H73": 1.5}, "stiff_vibrations_per_cm": [1424, 1432, 2221, 2992, 3071, 3086], "bonded_neighbours_Å": {"Al8": "C74 1.96, As5 2.49, As4 2.49, As20 2.52", "As10": "H73 1.50, Al1 2.46, Al2 2.46, Al22 2.53", "H73": "As10 1.50", "C74": "H77 1.09, H76 1.10, H75 1.10, Al8 1.96"}, "bader_charges_e": {"Al8": 2.08, "As10": -1.19, "H73": -0.17, "C74": -0.54}, "gap_eV": {"r²SCAN+rVV10": 1.74, "HSE06-D3(BJ)": 2.11}, "band_edges_from_the_vacuum_eV": {"r²SCAN+rVV10": {"highest_filled": -5.61, "lowest_empty": -3.86}, "HSE06-D3(BJ)": {"highest_filled": -5.81, "lowest_empty": -3.7}}, "dipole_e_Å": 0.08}, {"state": "the path's start", "is": "a minimum", "energy_eV": 0.0, "lengths_Å": {"C74–H73": 3.15, "Al8–C74": 1.96, "As10–H73": 1.5}}, {"state": "the saddle", "is": "a saddle", "energy_eV": 1.02, "lengths_Å": {"C74–H73": 1.54, "Al8–C74": 2.11, "As10–H73": 1.81}, "angles_deg": {"Al8–C74–H73": 133, "As10–H73–C74": 156}, "imaginary_wavenumber_per_cm": 1189, "stiff_vibrations_per_cm": [1332, 1410, 2995, 3180, 3211], "bonded_neighbours_Å": {"Al8": "C74 2.11, As4 2.47, As5 2.48, As20 2.49", "As10": "H73 1.81, Al2 2.42, Al1 2.44, Al22 2.52", "H73": "As10 1.81", "C74": "H76 1.08, H77 1.09, H75 1.09, Al8 2.11"}, "bader_charges_e": {"Al8": 2.02, "As10": -1.65, "H73": 0.16, "C74": -0.69}, "gap_eV": {"r²SCAN+rVV10": 1.81, "HSE06-D3(BJ)": 2.17}, "dipole_e_Å": 0.23}, {"state": "the path's end", "is": "a minimum", "energy_eV": -0.58, "lengths_Å": {"C74–H73": 1.09, "Al8–C74": 3.08, "As10–H73": 3.72}, "stiff_vibrations_per_cm": [1308, 1324, 1535, 1538, 2992, 3098, 3116, 3152], "bonded_neighbours_Å": {"Al8": "As5 2.42, As4 2.42, As20 2.42", "As10": "Al2 2.41, Al1 2.41, Al22 2.46", "H73": "C74 1.09", "C74": "H76 1.09, H73 1.09, H75 1.09, H77 1.09"}, "bader_charges_e": {"Al8": 1.9, "As10": -1.83, "H73": 0.0, "C74": 0.07}, "gap_eV": {"r²SCAN+rVV10": 1.87, "HSE06-D3(BJ)": 2.22}, "dipole_e_Å": 0.18}, {"state": "the surface after the step", "is": "a minimum", "bonded_neighbours_Å": {"Al8": "As5 2.41, As4 2.41, As20 2.41", "As10": "Al1 2.41, Al2 2.41, Al22 2.46"}, "bader_charges_e": {"Al8": 1.87, "As10": -1.83}, "gap_eV": {"r²SCAN+rVV10": 1.85, "HSE06-D3(BJ)": 2.2}, "band_edges_from_the_vacuum_eV": {"r²SCAN+rVV10": {"highest_filled": -5.81, "lowest_empty": -3.96}, "HSE06-D3(BJ)": {"highest_filled": -6.0, "lowest_empty": -3.8}}, "dipole_e_Å": 0.06}, {"state": "the leaving gas", "is": "a molecule of CH₄", "lengths_Å": {"C74–H73": 1.09}, "bonded_neighbours_Å": {"H73": "C74 1.09", "C74": "H73 1.09, H77 1.09, H75 1.09, H76 1.09"}, "bader_charges_e": {"H73": -0.01, "C74": 0.04}, "homo_lumo_gap_eV": {"r²SCAN+rVV10": 9.68, "HSE06-D3(BJ)": 10.15}}]}, "structures": {"about": "Positions in Å of the reacting groups and the atoms that hold them, with the vacuum along +z. The slab is periodic in its plane, so two bonded atoms may be printed a cell apart. The minima and saddles are r²SCAN+rVV10's.", "the path's start": "Al1 -0.21 10.98 14.81; Al2 4.23 10.99 14.82; As4 2.01 3.96 15.52; As5 5.98 3.99 15.51; Al8 3.98 5.48 15.42; As10 2.01 9.97 15.13; As20 4.02 6.93 13.37; Al22 2.05 8.33 13.21; H73 2.01 9.05 16.33; C74 3.89 6.62 17.02; H75 2.91 7.11 17.09; H76 4.01 6.01 17.92; H77 4.65 7.40 17.04", "the saddle": "Al1 -0.08 10.86 14.85; Al2 4.13 10.92 14.80; As4 1.98 3.95 15.49; As5 5.95 4.07 15.56; Al8 3.92 5.46 15.26; As10 2.06 9.79 15.36; As20 4.01 6.96 13.28; Al22 2.05 8.41 13.26; H73 2.63 8.37 16.32; C74 3.36 7.04 16.55; H75 2.44 6.88 16.00; H76 3.30 6.85 17.62; H77 4.16 7.70 16.20", "the path's end": "Al1 0.00 10.84 14.84; Al2 4.01 10.84 14.83; As4 2.00 4.00 15.50; As5 6.01 4.01 15.50; Al8 4.00 5.21 14.90; As10 2.01 9.68 15.50; As20 4.01 7.02 13.30; Al22 2.01 8.45 13.37; H73 3.88 7.76 18.08; C74 4.04 6.84 17.51; H75 3.08 6.54 17.08; H76 4.42 6.05 18.15; H77 4.78 7.07 16.73"}, "run_times": ["relaxations with the learned potential PET-MAD and D3(BJ) (77 atoms): 42 s on 8 vCPUs (Intel Xeon).", "search for the step's paths with the learned potential PET-MAD and D3(BJ) (77 atoms): 726 s on 16 vCPUs (Intel Xeon).", "r²SCAN+rVV10 relaxation in VASP, with the learned potential PET-MAD choosing the steps, 3 runs (72 to 77 atoms): 301 to 1,020 s each on 32 vCPUs (AMD EPYC).", "r²SCAN+rVV10 single point in VASP, after a rough start in RPBE, 7 runs (72 to 77 atoms): 297 to 1,658 s each on 32 vCPUs (AMD EPYC, Intel Xeon).", "r²SCAN+rVV10 search for saddles and their ends in VASP, with the learned potential PET-MAD choosing the steps (77 atoms): 3,165 s on 32 vCPUs (AMD EPYC).", "r²SCAN+rVV10 relaxation of a molecule in VASP, with the learned potential PET-MAD choosing the steps (5 atoms): 103 s on 8 vCPUs (AMD EPYC).", "r²SCAN+rVV10 single point of a molecule in VASP, after a rough start in RPBE (5 atoms): 114 s on 8 vCPUs (AMD EPYC).", "rev-vdW-DF2 single point of a molecule in VASP, after a rough start in RPBE (5 atoms): 30 s on 8 vCPUs (Intel Xeon).", "RPBE single point of a molecule in VASP, after a rough start in RPBE (5 atoms): 18 s on 8 vCPUs (Intel Xeon).", "HSE06-D3(BJ) single point of a molecule in VASP, after a rough start in RPBE (5 atoms): 28 s on 8 vCPUs (Intel Xeon).", "rev-vdW-DF2 single point in VASP, after a rough start in RPBE, 4 runs (72 to 77 atoms): 572 to 728 s each on 32 vCPUs (AMD EPYC, Intel Xeon).", "RPBE single point in VASP, after a rough start in RPBE, 4 runs (72 to 77 atoms): 316 to 463 s each on 32 vCPUs (AMD EPYC, Intel Xeon).", "HSE06-D3(BJ) single point in VASP, after a rough start in RPBE, 4 runs (72 to 77 atoms): 2,381 to 8,642 s each on 32 vCPUs (AMD EPYC, Intel Xeon).", "r²SCAN+rVV10 force constants by finite differences in VASP, 4 runs (72 to 77 atoms): 6,397 to 10,089 s each on 32 vCPUs (AMD EPYC, Intel Xeon).", "r²SCAN+rVV10 force constants by finite differences in VASP (5 atoms): 777 s on 8 vCPUs (AMD EPYC)."]}